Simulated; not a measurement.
{"formula": "Ca3Ag2In7", "space_group": "R-3m", "property": "relaxed structure and formation energy", "method": {"name": "r²SCAN", "program": "dft", "known_error": "On alloys and other crystals with few anions or none in our tests, it missed measured formation enthalpies by 0.05 eV per atom and volumes by 1.5% on average. Its competing phases and elements may have used any of our builds. Put on one zero, their energies agreed within 0.13 meV per atom in nine of ten, but about one magnetic run in fifty ended in another state."}, "notes": ["A learned potential took the relaxation's first steps, and DFT finished it. No distortion of lower symmetry was looked for, except any that an order of spins or orbitals brings, so the crystal may be unstable against one.", "The hull is built from a list of measured and predicted phases of these elements, in the same method. Most of those were relaxed by a learned potential and then loosely by DFT, which in a few left the potential's cell as it was.", "In our tests the cohesive energies of 22 transition metals missed by 0.4 eV per atom on average, and a compound carries its elements' errors in proportion.", "The states at the Fermi level are averaged over about 0.1 eV.", "A label such as Ca1 counts that element's sites, in the structure's order.", "The formation energy is relative to fcc Ca, fcc Ag and tetragonal In.", "Our list of phases has no other structure of this formula, so none was compared."], "structure": {"cell": {"a": 6.085, "c": 28.318}, "sites": [["Ca", "3a", 0, 0, 0], ["Ca", "6c", 0, 0, 0.1425], ["Ag", "6c", 0, 0, 0.3361], ["In", "3b", 0, 0, 0.5], ["In", "18h", 0.1625, 0.8375, 0.2529]], "relaxed_in": "r²SCAN", "before_relaxation": {"source": "a calculated one from the Alexandria database", "space_group": "R-3m", "cell": {"a": 6.119, "c": 28.814}, "sites": [["Ca", "3a", 0, 0, 0], ["Ca", "6c", 0, 0, 0.1419], ["Ag", "6c", 0, 0, 0.3357], ["In", "3b", 0, 0, 0.5], ["In", "18h", 0.1628, 0.8372, 0.2526]]}}, "values": {"formation_energy_eV_per_atom": -0.367, "energy_above_hull_meV_per_atom": 95, "cohesive_energy_eV_per_atom": 2.77, "band_gap_eV": 0.0, "states_at_fermi_level_per_eV_per_atom": 0.36, "unenhanced_sommerfeld_coefficient_mJ_per_K2_per_mol_of_atoms": 0.85, "density_g_per_cm3": 6.25, "volume_Å3_per_atom": 25.22, "magnetic_order": "none", "dimensions_of_bonding": 3, "is_polar": false, "nearest_neighbours_Å": {"Ag–In": 2.84, "In–In": 2.97, "Ca–Ag": 3.51, "Ca–In": 3.51}, "neighbours": {"Ca1": "6 Ag at 3.51 Å, 12 In at 3.80 Å and 2 Ca at 4.04 Å", "Ca2": "12 In (6 at 3.51, 3 at 3.56 and 3 at 3.58 Å) and 4 Ca (3 at 3.77 and 1 at 4.04 Å)", "Ag": "6 In (3 at 2.84 and 3 at 2.91 Å), 3 Ca at 3.51 Å and 3 Ag at 3.52 Å", "In1": "6 In at 3.03 Å and 6 Ca at 3.58 Å [icosahedron]", "In2": "2 Ag at 2.84 and 2.91 Å, 5 In (2 at 2.97, 1 at 3.03 and 2 at 3.12 Å) and 5 Ca (2 at 3.51, 1 at 3.56 and 2 at 3.80 Å) [icosahedron]"}, "lowest_mixture_of_other_formulas": [{"formula": "CaIn2", "space_group": "P6_3/mmc", "share_of_atoms": 0.708, "formation_energy_eV_per_atom": -0.594, "structure_is_from": "the Materials Project"}, {"formula": "CaAg6In6", "space_group": "Immm", "share_of_atoms": 0.181, "formation_energy_eV_per_atom": -0.192, "structure_is_from": "Alexandria"}, {"formula": "Ag3In", "space_group": "Pmmn", "share_of_atoms": 0.111, "formation_energy_eV_per_atom": -0.054, "structure_is_by_analogy": true}], "energy_above_that_mixture_meV_per_atom": 95}, "notes_on_the_results": {"notes": ["The relaxed crystal is itself among the listed phases, one built by analogy with a form of Ca₃Ag₂Al₇.", "No lower state came from starting with parallel or opposed spins."]}, "run_times": {"relaxation_and_ground_state": ["The learned potential PET-MAD, first guess at the structure, which DFT may not use (12 atoms): 11 s on 4 vCPUs (Intel Xeon).", "r²SCAN single point, 9 runs (12 atoms): from 9 s (108 k-points, light settings) to 23 s (320 k-points) on 4 vCPUs, summing to 2.4 min.", "r²SCAN single point, 3 runs (24 atoms, spin-polarised, light settings): from 16 s (98 k-points) to 35 s (100 k-points) on 16 vCPUs (AMD EPYC), summing to 70 s.", "r²SCAN relaxation (12 atoms, 196 k-points, 4 steps): 11 s on 16 vCPUs (AMD EPYC).", "r²SCAN single point with band energies (12 atoms, 196 k-points, bands at 98 k-points): 31 s on 16 vCPUs (Intel Xeon).", "Together these used 40 vCPU-minutes."]}}